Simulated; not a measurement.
{"film": "amorphous InGaZnO₄ (cooled at 270 K/ps)", "defect": "one H in an oxygen vacancy", "method": "Plane-wave PAW DFT in VASP 6.6.1, with the potentials In_d, Ga_d_GW, Zn, O and H, at 450 eV, in a periodic amorphous cell of about 72 metal atoms, made self-consistent at the one k-point (¼, ¼, ¼). Each run begins with a rough one in PBEsol, which in a charged cell gives a BRMIX warning, as it starts from neutral atoms. Every run is a single point at a structure that r²SCAN relaxed in our DFT code, in a cell that a learned potential had quenched. A defect's structure is a minimum from a search about one site. It needn't be the lowest there, nor its charge the stable one. The cell has one defect for about 100 O, and a uniform background cancels any charge. Its O are matched to the perfect film's by the least movement, which also names any vacant site, and a distance from the defect is from the nearest of that site and its H. r²SCAN and LAK are meta-GGAs, and HSE06 is a screened hybrid. A hyperfine coupling, as ESR or ENDOR sees it, is between the cell's one unpaired electron and a nucleus, with the atoms at rest, scalar relativity and no spin–orbit coupling. It has an isotropic (Fermi contact) part and a dipolar one, and its principal values include both. The core's polarisation is included for O, and left out for the metals. The nuclear g-factors are 5.586 for ¹H, −0.758 for ¹⁷O, 1.231 for ¹¹⁵In, 1.344 for ⁶⁹Ga and 0.350 for ⁶⁷Zn, from PySCF's table. An atom's spin is that within its own sphere, so the atoms' spins add up to less than one, and H's small sphere holds only about 37% of a neutral H atom's. The spread is the share of the atoms over which the spin lies, by the participation ratio of their spins' sizes. The pattern's standard deviation is that in field of all the ESR lines together, resolved splittings included, from the couplings of all the cell's In, Ga and H, taken as those isotopes, over all directions, at a g of 2 and in a much greater field. It isn't one line's width, and where one nucleus gives most of it, ESR may see separate lines. In, Ga and Zn count as bonded to O within 2.65, 2.35 and 2.5 Å, and to H within 2.45, 2.2 and 2.25, and H to O within 1.3.", "film's_making": "The film is modelled by 8 cubic, periodic and stoichiometric cells of 168 atoms, with no surface and no hydrogen of their own. A learned potential cooled each from a melt, at 270 K/ps from 1,900 to 700 K, at no pressure. r²SCAN relaxed the cells to zero pressure, though a cube keeps a shear stress of about 1 GPa, and aged them: it put a vacancy (neutral, and +2) or a proton at each O, or a hydride beside each metal atom, relaxed, undid that and relaxed again, and kept any form that was over 0.04 eV lower with no O–O or metal–metal bond. A wider search can still find lower ones. A sputtered or ALD film isn't made so, and its structure may differ.", "known_errors": "Such a form is almost never the stable one, and many sites have none. Of about 2,100, 99% lay over the mean of the two neighbouring charges in HSE06, and a neutral H atom by 1.7 to 3.2 eV. In eight small radicals in r²SCAN, each element's largest principal values were on average within 3% of those of PySCF with all electrons. In another, whose spin lies in a p orbital of O, r²SCAN's isotropic part there was 50% too large, and HSE06's 4%. At a Zn with spin in its d shell, the core's term that is left out can exceed the isotropic coupling. In six defects' cells in r²SCAN, four k-points moved the largest isotropic coupling by at most 3%, though in three the gap closed, so a larger cell, which wasn't tried, might not hold the electron so. LAK's and HSE06's values are at r²SCAN's structure, and would differ at their own. No second code has repeated a film.", "lab_check": "Against the largest principal values at ten nuclei, of interstitial Zn in ZnSe, H in CaF₂, muonium in MgO and the radicals ZnH, GaO and InO, HSE06's median miss was 5%, with eight within 30%, which passes our bars of 15% and three quarters. r²SCAN's was 5%, and LAK's 6%. But the only Ga and In among them, in GaO and InO, were 46 and 68% too small in HSE06, 30 and 44% in r²SCAN, and 10 and 12% in LAK. We found no measured coupling of a vacancy, or in a film.", "series": "Hyperfine couplings: single H atoms in oxygen vacancies in amorphous InGaZnO₄ (cooled at 270 K/ps)", "cell": {"name": "cell 1, site 118, from a later search", "atoms_with_no_defect": "In24 Ga24 Zn24 O96", "side_Å": 13.06, "film's_density_g/cm³": 5.75}, "charge": "0", "hydrogen_is": "H on metal", "metals_about_the_vacant_site_in_the_perfect_film": "In2GaZn", "electrons": "one more than O²⁻, OH⁻, H⁻ and H₂ need", "spin's_spread": {"r²SCAN": 0.032, "LAK": 0.032, "HSE06": 0.025}, "atom_with_the_most_spin_in_its_sphere": {"r²SCAN": "In 17", "LAK": "In 17", "HSE06": "In 17"}, "nuclei,_which_are_any_H_and_the_atoms_with_the_most_spin_or_contact_density": [{"nucleus": "¹H of atom 167", "neighbours_(and_how_many_O_each_metal_has)": "Ga at 1.62 Å (3 O), Zn at 2.09 Å (3 O), In at 2.30 Å (5 O); nearest O at 2.63 and 2.71 Å", "spin_in_s,_p_and_d": {"r²SCAN": "0.001 0.000 0.000", "LAK": "0.001 0.000 0.000", "HSE06": "0.001 0.000 0.000"}, "isotropic_coupling_MHz": {"r²SCAN": 4.1, "LAK": 3.6, "HSE06": 3.0}, "principal_values_MHz": {"r²SCAN": [3.2, 3.5, 5.5], "LAK": [2.7, 3.0, 5.0], "HSE06": [2.1, 2.4, 4.5]}}, {"nucleus": "¹¹⁵In of atom 17", "neighbours": "O at 2.08, 2.16 and 2.25 Å; nearest metal Ga at 3.14 Å", "from_the_defect_Å": 3.79, "in_the_perfect_film": "O at 2.10, 2.13, 2.14, 2.15 and 2.17 Å; nearest metal In at 3.19 Å", "moved_from_there_Å": 2.8, "spin_in_s,_p_and_d": {"r²SCAN": "0.192 0.062 0.005", "LAK": "0.204 0.065 0.000", "HSE06": "0.228 0.058 0.007"}, "isotropic_coupling_MHz": {"r²SCAN": 6181, "LAK": 6389, "HSE06": 6634}, "principal_values_MHz": {"r²SCAN": [6115, 6119, 6308], "LAK": [6316, 6321, 6530], "HSE06": [6566, 6569, 6768]}}, {"nucleus": "¹⁷O of atom 110", "neighbours_(and_how_many_O_each_metal_has)": "Ga at 1.89 Å (4 O), In at 2.08 Å (3 O), In at 2.17 Å (5 O)", "from_the_defect_Å": 3.21, "in_the_perfect_film": "Ga at 1.86 Å (4 O), In at 2.10 Å (5 O), In at 2.15 Å (5 O)", "moved_from_there_Å": 0.27, "spin_in_s,_p_and_d": {"r²SCAN": "0.008 0.063 0.000", "LAK": "0.007 0.065 0.000", "HSE06": "0.008 0.063 0.000"}, "isotropic_coupling_MHz": {"r²SCAN": -67.6, "LAK": -68.4, "HSE06": -70.6}, "principal_values_MHz": {"r²SCAN": [-55.0, -55.3, -92.5], "LAK": [-56.5, -57.1, -91.4], "HSE06": [-57.5, -57.8, -96.4]}}, {"nucleus": "¹⁷O of atom 74", "neighbours_(and_how_many_O_each_metal_has)": "Ga at 1.87 Å (4 O), Ga at 2.02 Å (5 O), In at 2.27 Å (6 O)", "from_the_defect_Å": 5.47, "in_the_perfect_film": "Ga at 1.84 Å (4 O), Ga at 1.91 Å (5 O), In at 2.23 Å (6 O)", "moved_from_there_Å": 0.07, "spin_in_s,_p_and_d": {"r²SCAN": "0.009 0.051 0.000", "LAK": "0.009 0.056 0.000", "HSE06": "0.009 0.048 0.000"}, "isotropic_coupling_MHz": {"r²SCAN": -78, "LAK": -83, "HSE06": -80}, "principal_values_MHz": {"r²SCAN": [-68, -68, -98], "LAK": [-73, -74, -103], "HSE06": [-70, -70, -100]}}, {"nucleus": "⁶⁹Ga of atom 27", "neighbours": "O at 1.82, 1.92, 1.95, 2.00 and 2.02 Å; nearest metal Ga at 2.78 Å", "from_the_defect_Å": 6.78, "in_the_perfect_film": "O at 1.83, 1.91, 1.94, 1.94 and 2.03 Å; nearest metal Ga at 2.77 Å", "moved_from_there_Å": 0.06, "spin_in_s,_p_and_d": {"r²SCAN": "0.004 0.004 0.002", "LAK": "0.004 0.005 0.002", "HSE06": "0.004 0.004 0.001"}, "isotropic_coupling_MHz": {"r²SCAN": 75.9, "LAK": 73.0, "HSE06": 67.4}, "principal_values_MHz": {"r²SCAN": [72.2, 72.5, 82.9], "LAK": [69.0, 69.1, 80.9], "HSE06": [63.9, 64.1, 74.3]}}, {"nucleus": "⁶⁹Ga of atom 45", "neighbours": "O at 1.83, 1.85, 1.86 and 1.89 Å; nearest metal In at 3.00 Å", "from_the_defect_Å": 3.92, "in_the_perfect_film": "O at 1.84, 1.86, 1.86 and 1.88 Å; nearest metal In at 3.01 Å", "moved_from_there_Å": 0.19, "spin_in_s,_p_and_d": {"r²SCAN": "0.004 0.002 0.002", "LAK": "0.003 0.002 0.002", "HSE06": "0.003 0.002 0.002"}, "isotropic_coupling_MHz": {"r²SCAN": 71.9, "LAK": 63.5, "HSE06": 64.7}, "principal_values_MHz": {"r²SCAN": [68.8, 69.7, 77.1], "LAK": [60.2, 61.0, 69.3], "HSE06": [61.8, 62.4, 70.0]}}, {"nucleus": "¹¹⁵In of atom 9", "neighbours": "O at 2.10, 2.12, 2.15, 2.17 and 2.25 Å; H at 2.30 Å; nearest metal Zn at 3.07 Å", "from_the_defect_Å": 2.28, "in_the_perfect_film": "O at 2.16, 2.18, 2.21, 2.22, 2.23 and 2.23 Å; nearest metal Zn at 3.09 Å", "moved_from_there_Å": 0.08, "spin_in_s,_p_and_d": {"r²SCAN": "0.003 0.001 0.000", "LAK": "0.002 0.001 0.000", "HSE06": "0.003 0.001 0.000"}, "isotropic_coupling_MHz": {"r²SCAN": 80.3, "LAK": 65.9, "HSE06": 73.6}, "principal_values_MHz": {"r²SCAN": [78.2, 78.8, 83.9], "LAK": [63.7, 64.3, 69.6], "HSE06": [71.5, 72.0, 77.4]}}], "ESR_pattern's_standard_deviation_mT": {"whole": {"r²SCAN": 634.4, "LAK": 655.7, "HSE06": 680.9}, "without_the_nucleus_that_adds_most": {"r²SCAN": 14.3, "LAK": 11.3, "HSE06": 12.6}}, "run_times": ["r²SCAN single point with spin, and hyperfine couplings, in VASP (168 atoms): 1,739 s on 16 vCPUs (Intel Xeon).", "LAK single point with spin, and hyperfine couplings, in VASP (168 atoms): 2,213 s on 16 vCPUs (AMD EPYC).", "HSE06 single point with spin, and hyperfine couplings, in VASP (168 atoms): 3,114 s on 32 vCPUs (Intel Xeon)."]}